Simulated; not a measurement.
{"formula": "BiVO4", "space_group": "I4_1/a", "property": "relaxed structure and ground state", "method": {"name": "r²SCAN+rVV10", "program": "dft", "spin_orbit_shift_from": {"band gap": "r²SCAN+rVV10+SOC", "formation energy": "r²SCAN+rVV10+SOC"}, "in_general": "The crystal is relaxed with density functional theory in a plane-wave PAW code, using r²SCAN+rVV10, with spin. That is r²SCAN, a meta-GGA functional, with the nonlocal rVV10 term for dispersion forces. DFT starts from a learned potential's guess (PET-MAD or PET-OMat) where that lies near the starting structure, and from the starting structure too where the guess goes far. A few collinear magnetic orders are tried wherever a moment survives, and the relaxation keeps the starting symmetry unless such an order lowers it. All this is at 0 K, for perfectly ordered crystals, without zero-point energy, spin–orbit coupling or a Hubbard U."}, "structure": {"origin_choice": 2, "cell": {"a": 5.107, "c": 11.564}, "sites": [["Bi", "4a", 0, 0.25, 0.125], ["V", "4b", 0, 0.25, 0.625], ["O", "16f", 0.1398, -0.0009, 0.2958]], "relaxed_in": "r²SCAN+rVV10", "starting_structure": "a calculated one from the Materials Project", "before_relaxation": {"space_group": "I4_1/a", "origin_choice": 2, "cell": {"a": 5.122, "c": 11.592}, "sites": [["Bi", "4a", 0, 0.25, 0.125], ["V", "4b", 0, 0.25, 0.625], ["O", "16f", 0.141, 0, 0.2959]]}}, "values": {"volume_Å3_per_atom": 12.57, "density_g_per_cm3": 7.13, "formation_energy_eV_per_atom": -2.173, "cohesive_energy_eV_per_atom": 5.32, "band_gap_eV": 2.37, "least_direct_gap_eV": 2.44, "formation_energy_with_spin_orbit_eV_per_atom": -2.081, "band_gap_with_spin_orbit_eV": 2.23, "magnetic_order": "none"}, "measured": ["Measured at 295 K, in space group C2/c: a = 7.247 Å, b = 11.697 Å, c = 5.090 Å and β = 134.22° (Sleight et al., Materials Research Bulletin, 1979; COD 9013437). The relaxed volume is 2.5% smaller. The relaxed crystal is more symmetric than the measured one: its cell's shape differs by strains of up to 1.2%, and its atoms are displaced by up to 0.10 Å."], "notes_on_the_results": {"notes": ["Relaxed BiVO₄: space group I4_1/a, 12 atoms in the primitive cell, 12.57 Å³ per atom, 7.13 g/cm³", "Neighbours: Bi has 8 O (4 at 2.42 and 4 at 2.46 Å) [BiO₈ triangular dodecahedron]. V has 4 O at 1.72 Å [VO₄ tetrahedron, angles 106 to 116°]. O has 1 V at 1.72 Å and 2 Bi at 2.42 and 2.46 Å. The shortest Bi–V distance is 3.61 Å, Bi–Bi 3.86 Å and V–V 3.86 Å.", "Formation energy: −2.173 eV per atom, from rhombohedral Bi (space group R-3m), bcc V (space group Im-3m) and O₂ molecules.", "Magnetism: no moments survive from a start with parallel spins.", "Band gap (r²SCAN+rVV10): 2.37 eV, indirect, from a point near k = (0.33, 0.34, 0) to a point near k = (0.09, 0.5, 0). The least direct gap is 2.44 eV, at a point near k = (0.11, 0.46, 0). Here k is in the reciprocal axes of the conventional cell.", "Band gap in r²SCAN+rVV10, with spin–orbit coupling: 2.23 eV, against 2.37 eV without it. With it the least direct gap is 2.31 eV.", "In r²SCAN+rVV10 the coupling raises the formation energy by 0.092 eV per atom, to −2.081."]}, "run_times": {"this_calculation": ["The learned potential PET-OMat, first guess at the structure, which DFT may not use (12 atoms): 10 s on 4 vCPUs (AMD EPYC).", "r²SCAN+rVV10 single point, 3 runs (12 atoms): from 5 s (36 k-points) to 12 s (75 k-points, spin-polarised) on 4 vCPUs (AMD EPYC), summing to 27 s.", "r²SCAN+rVV10 relaxation (12 atoms, 75 k-points, 5 steps): 13 s on 4 vCPUs (AMD EPYC).", "r²SCAN+rVV10 single point with band energies (12 atoms, 75 k-points, bands at 82 k-points): 4 s on 16 vCPUs (AMD EPYC).", "r²SCAN+rVV10 single point with band energies, 2 runs (12 atoms, 75 k-points): 13 s (bands at 58 k-points) and 13 s (bands at 60 k-points) on 4 vCPUs (AMD EPYC).", "r²SCAN+rVV10+SOC single point with band energies, 2 runs (12 atoms, 36 k-points): 6 s (bands at 11 k-points) and 6 s (with a search for the band edges over many further k-points) on 16 vCPUs (AMD EPYC).", "Together these used 9.3 vCPU-minutes."]}}